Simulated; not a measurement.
{"formula": "RaCa2As2", "space_group": "P-3m1", "property": "electric field gradients and quadrupole couplings", "method": {"name": "r²SCAN+rVV10", "program": "dft", "known_error": "In our tests on 74 crystals, 83 quadrupole couplings of various elements lay typically 10% from the measured ones, and within 25% four times in five, though small ones can be far off."}, "notes": ["The gradients are for atoms at rest. Vzz is the tensor's principal value of largest size. A coupling is the size of eQVzz/h, for the isotope's tabulated quadrupole moment Q (Stone, IAEA, INDC(NDS)-0833, 2021).", "We haven't compared a gradient at Ra with measurement, so the known error doesn't cover it.", "The values leave out spin–orbit coupling.", "The remaining notes are on the crystal's structure and ground state.", "Nearly all the compounds of Ra from which the hull is built are copies of like elements' compounds, so a missing competing phase is likelier than usual.", "The gap in r²SCAN+rVV10 is typically 20 to 30% too narrow, by our tests."], "values": {"sites": {"Ra": {"Vzz_1e21_V_per_m2": -5.47, "asymmetry": 0.0}, "Ca": {"Vzz_1e21_V_per_m2": 1.18, "asymmetry": 0.0, "isotope": "43Ca", "quadrupole_coupling_size_MHz": 1.17, "highest_NQR_line_MHz": 0.25}, "As": {"Vzz_1e21_V_per_m2": 1.48, "asymmetry": 0.0, "Vzz_axis": "along c (towards a neighbouring Ca)", "isotope": "75As", "quadrupole_coupling_size_MHz": 11.1, "highest_NQR_line_MHz": 5.55}}}, "structure": {"cell": {"a": 4.89, "c": 8.159}, "sites": [["Ra", "1a", 0, 0, 0], ["Ca", "2d", "1/3", "2/3", 0.366], ["As", "2d", "1/3", "2/3", 0.7368]], "relaxed_in": "r²SCAN+rVV10", "starting_structure": "a guess, made by putting other elements into another crystal's structure, with its cell estimated from like compounds, by learned potentials and a fit to DFT's volumes"}, "ground_state": {"method": "r²SCAN+rVV10", "program": "dft", "energy_above_hull_meV_per_atom": 0, "magnetic_order": "none"}, "notes_on_the_results": {"notes": ["By Löwdin's projections, As's p orbital along the axis of Vzz holds 1.41 electrons, and the two across it 1.43 each on average. These counts move charge from anions to cations, so they compare only between sites with like neighbours, and to about 0.03 electron. In our tests an imbalance of under 0.2 electron followed the gradient poorly."]}, "run_times": {"this_property": ["r²SCAN+rVV10 single point with electric field gradients (5 atoms, 288 k-points): 21 s on 4 vCPUs (Intel Xeon).", "r²SCAN+rVV10 single point (5 atoms, 288 k-points): 24 s on 4 vCPUs (Intel Xeon).", "Together these used 3.0 vCPU-minutes."]}}